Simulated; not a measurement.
{"formula": "Y2SiO4Se", "space_group": "Pbcm", "property": "band gap under pressure", "method": {"name": "r²SCAN, from cells of slightly less and more volume with the shape and atoms relaxed, at 0 K", "program": "dft", "known_error": "In our tests of r²SCAN on nine mostly stiff crystals without moments, the gap's dE/d ln V was on average 1.0 eV from the measured one and its dE/dP 7 meV per GPa, though a soft crystal's error per GPa can be many times that."}, "notes": ["The remaining notes are on the crystal's structure and ground state.", "The gap in r²SCAN is typically 20 to 30% too narrow, by our tests."], "caution": "Some of these results are doubtful; see the notes after them.", "structure": {"cell": {"a": 6.01, "b": 6.942, "c": 10.796}, "sites": [["Y", "4c", 0.1082, 0.25, 0], ["Y", "4d", 0.3688, 0.5292, 0.25], ["Si", "4c", 0.6128, 0.25, 0], ["O", "8e", 0.2244, 0.5693, 0.0315], ["O", "8e", 0.4467, 0.2396, 0.6201], ["Se", "4d", 0.0751, 0.8738, 0.25]], "relaxed_in": "r²SCAN", "starting_structure": "a calculated one from the Open Quantum Materials Database"}, "values": {"gap_slope_with_pressure_meV_per_GPa": null, "gap_slope_with_log_volume_eV": null, "least_direct_gap_slope_with_log_volume_eV": null, "hydrostatic_bulk_modulus_GPa": 117}, "ground_state": {"method": "r²SCAN", "program": "dft", "energy_above_hull_meV_per_atom": 0, "band_gap_eV": 3.04, "magnetic_order": "none"}, "notes_on_the_results": {"notes": ["With 2% less and more volume (steps of 0.02 in ln V), and the shape and atoms relaxed, the pressure changes by +2.47 and −2.22 GPa, which is a bulk modulus of 117 GPa. Each 1% of volume changes a by 0.36%, b by 0.28% and c by 0.35%.", "The r²SCAN gap changes by +118 meV when squeezed and by −135 meV when stretched. Those make no single slope. The squeezed side alone gives a dE/d ln V of −5.89 eV and the stretched side −6.75, and neither counts as a result.", "The least direct gap changes by +91 meV when squeezed and by −136 meV when stretched. Those make no single slope. The squeezed side alone gives a dE/d ln V of −4.57 eV and the stretched side −6.78, and neither counts as a result."]}, "run_times": {"this_property": ["r²SCAN relaxation in a fixed cell, 6 runs (32 atoms, 90 k-points): from 10 s (1 step) to 39 s (4 steps) on 16 vCPUs, summing to 2.5 min.", "r²SCAN single point with band energies, 3 runs (32 atoms, 24 k-points): from 13 s (bands at 29 k-points) to 18 s (bands at 28 k-points) on 16 vCPUs (Intel Xeon), summing to 44 s.", "Together these used 53 vCPU-minutes."]}}